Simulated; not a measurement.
{"formula": "Fr2RbCmCl6", "space_group": "Fm-3m", "property": "electric field gradients and quadrupole couplings", "method": {"name": "r²SCAN+rVV10", "program": "dft", "known_error": "In our tests on 74 crystals, none a known magnet or with a U, 83 quadrupole couplings lay typically 10% from the measured ones, but small ones can be far off, and in four salts with nearly degenerate d orbitals Fe's Mössbauer splittings were mostly 1.6 to 3 times too large."}, "notes": ["The gradients are for atoms at rest. Vzz is the tensor's principal value of largest size. A coupling is the size of eQVzz/h, for the isotope's tabulated quadrupole moment Q (Stone, IAEA, INDC(NDS)-0833, 2021).", "Spin–orbit coupling is left out, which can move the gradients at and beside Cm. In our tests it moved some heavy elements' by next to nothing, and Bi's in Bi₂Se₃ by over half.", "The gradients are those of the magnetic state, whose order, uneven filling of the orbitals or slight distortion can give a site a gradient or an asymmetry that the structure's symmetry forbids. Where it makes a site's atoms differ, the largest is given. An NQR line leaves out the hyperfine field of that order, which would split it.", "The remaining notes are on the crystal's structure and ground state.", "Nearly all the compounds of Cm and Fr from which the hull is built are copies of like elements' compounds, so a missing competing phase is likelier than usual.", "The gap of a halide in r²SCAN+rVV10 is typically 25 to 35% too narrow, by our tests.", "With spin–orbit coupling a gap in r²SCAN+rVV10 is usually too narrow, so it needn't be nearer the real one than the gap without.", "r²SCAN+rVV10 can choose the wrong magnetic order, or give one to a crystal that really has none."], "caution": "The crystal's structure or ground state is in some doubt; see the notes after the results.", "values": {"sites": {"Fr": {"Vzz_1e21_V_per_m2": 0.0}, "Rb": {"Vzz_1e21_V_per_m2": 0.0}, "Cm": {"Vzz_1e21_V_per_m2": 0.0}, "Cl": {"Vzz_1e21_V_per_m2": 1.43, "asymmetry": 0.0, "Vzz_axis": "along ⟨100⟩ (towards a neighbouring Cm)", "isotope": "35Cl", "quadrupole_coupling_size_MHz": 2.83, "highest_NQR_line_MHz": 1.41}}}, "structure": {"cell": {"a": 11.461}, "sites": [["Fr", "8c", 0.25, 0.25, 0.25], ["Rb", "4a", 0, 0, 0], ["Cm", "4b", 0.5, 0.5, 0.5], ["Cl", "24e", 0.2661, 0, 0]], "relaxed_in": "r²SCAN+rVV10", "starting_structure": "a guess, made by putting other elements into another crystal's structure, with its cell estimated from like compounds, by learned potentials and a fit to DFT's volumes"}, "ground_state": {"method": "r²SCAN+rVV10", "program": "dft", "energy_above_hull_meV_per_atom": 35, "magnetic_order": "ferromagnetic", "kind_of_order_is_decided_in_this_method": false}, "notes_on_the_results": {"notes": ["Among the atoms of Cl, Vzz lies along 3 different directions.", "By Löwdin's projections, Cl's p orbital along the axis of Vzz holds 1.82 electrons, and the two across it 1.90 each on average. These counts move charge from anions to cations, so they compare only between sites with like neighbours, and to about 0.03 electron. In our tests an imbalance of under 0.2 electron followed the gradient poorly.", "The remaining notes are on the crystal's structure and ground state.", "The magnetic order is undecided, since the lowest states are too close to rank with confidence. The spins lie 8.1 Å or more apart and hardly couple, so they would be paramagnetic at all but the lowest temperatures.", "The gap depends on the order: in r²SCAN+rVV10 and on the same k-points, another state, with opposed spins and no net moment, has a gap that is 0.06 eV wider."]}, "run_times": {"this_property": ["r²SCAN+rVV10 single point with electric field gradients (10 atoms, 128 k-points, spin-polarised): 35 s on 4 vCPUs (AMD EPYC).", "r²SCAN+rVV10 single point (10 atoms, 128 k-points, spin-polarised): 34 s on 4 vCPUs (AMD EPYC).", "Together these used 4.6 vCPU-minutes."]}}